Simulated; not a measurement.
{"formula": "CsNaC2", "space_group": "Pbcm", "property": "band gap under pressure", "method": {"name": "r²SCAN, from cells of slightly less and more volume with the shape and atoms relaxed, at 0 K", "program": "dft", "known_error": "In our tests of r²SCAN on nine mostly stiff crystals without moments, the gap's dE/d ln V was on average 1.0 eV from the measured one and its dE/dP 7 meV per GPa, though a soft crystal's error per GPa can be many times that."}, "notes": ["The remaining notes are on the crystal's structure and ground state.", "The gap in r²SCAN is typically 20 to 30% too narrow, by our tests."], "structure": {"cell": {"a": 8.304, "b": 6.912, "c": 6.521}, "sites": [["Cs", "4d", 0.1562, 0.0417, 0.25], ["Na", "4c", 0.5398, 0.25, 0], ["C", "4d", 0.2483, 0.562, 0.25], ["C", "4d", 0.373, 0.459, 0.25]], "relaxed_in": "r²SCAN", "starting_structure": "a calculated one from the Materials Project"}, "values": {"gap_slope_with_pressure_meV_per_GPa": -58.7, "gap_slope_with_log_volume_eV": 1.35, "least_direct_gap_slope_with_log_volume_eV": 1.24, "hydrostatic_bulk_modulus_GPa": 22.9}, "ground_state": {"method": "r²SCAN", "program": "dft", "energy_above_hull_meV_per_atom": 167, "band_gap_eV": 3.63, "magnetic_order": "none"}, "notes_on_the_results": {"notes": ["With 2% less and more volume (steps of 0.02 in ln V), and the shape and atoms relaxed, the pressure changes by +0.48 and −0.43 GPa, which is a bulk modulus of 22.9 GPa. Each 1% of volume changes a by 0.33%, b by 0.30% and c by 0.37%.", "The r²SCAN gap changes by −27 meV when squeezed and by +27 meV when stretched, so dE/d ln V is 1.35 eV and dE/dP is −58.7 meV per GPa.", "The least direct gap changes by −25 meV when squeezed and by +25 meV when stretched, so its dE/d ln V is 1.24 eV and its dE/dP is −54.2 meV per GPa."]}, "run_times": {"this_property": ["r²SCAN relaxation in a fixed cell, 8 runs (16 atoms, 96 k-points): from 6 s (1 step) to 22 s (4 steps) on 16 vCPUs (Intel Xeon), summing to 1.9 min.", "r²SCAN single point with band energies, 3 runs (16 atoms, 36 k-points, bands at 50 k-points): 6 to 7 s each on 16 vCPUs, summing to 19 s.", "Together these used 35 vCPU-minutes."]}}